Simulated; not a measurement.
{"formula": "Nd2Fe2O3Se2", "space_group": "I4/mmm", "property": "phonon spectrum", "method": {"name": "harmonic phonons by finite displacements in r²SCAN", "program": "Our DFT code for the forces and phonopy 4.13 for the interpolation, with our own scripts for the force constants and sums", "known_error": "In our tests of r²SCAN on magnetic insulators, mostly with a U, the highest optical frequency at Γ, without any longitudinal shift, was typically 1% from the measured one and at worst 35% (17 crystals), and the entropy, which lacks the spins' part, up to 22% too low (4)."}, "notes": ["The force constants are from frozen waves at 8 distinct wavevectors, on a superlattice that is at least 11 Å across.", "In its magnetic state the force constants repeat in a cell 2 times the primitive one, in which modes are counted.", "The LO–TO splitting is from Born charges and ε∞ found by perturbation theory in our DFT code with PBEsol+U, on the crystal as relaxed in PBEsol+U, with a U of 3.5 eV on Fe, so the longitudinal modes and the highest frequency are less sure than the rest.", "The modes are counted in a larger cell than the crystal's primitive one, and each wave holds several of the crystal's own. So Γ, the zone's boundary and a wave that doubles the cell are here the larger cell's, and no frequency counts as the crystal's value at one of those.", "The sums over the modes are given whether or not the crystal survives to each temperature, and leave out anharmonicity, thermal expansion and the spins' part.", "The sums also lack the part of the 4f electrons that are held in the core.", "An instability between the calculated wavevectors could be missed, as could a weak one to a uniform strain.", "The Debye temperature is that of a Debye spectrum with the same mean frequency, and can lie far from the usual one, which rests on the sound waves.", "The dispersion's lines are in the reciprocal axes of the conventional cell, and run from Γ up to the wave that doubles the cell in which modes are counted, so each point also has the modes that are folded onto it. A point with * is interpolated, which is least sure for the lowest branches, and can make a real mode imaginary. At ζ = 0 the longitudinal modes have their shift for that direction. The moments make some equivalent directions unlike. Each line is only one of those, and its indices don't say which.", "Wavevectors q are in the reciprocal axes of the conventional cell.", "Our tests of these vibrations against measurement had no crystal with a partly filled 4f shell in the core.", "The remaining notes are on the crystal's structure and ground state.", "Nd is calculated as trivalent, with its 4f electrons held in the core, so their moment and levels are left out. Its PAW file is pslibrary's, regenerated with an added f projector that was set by agreement with VASP.", "r²SCAN can choose the wrong magnetic order, or give one to a crystal that really has none.", "r²SCAN puts the magnetic metals Cr, Fe and Co too low in energy beside many of their compounds, so this crystal's energy above the hull may be too high."], "caution": "The crystal's structure or ground state is in some doubt; see the notes after the results.", "structure": {"cell": {"a": 4.021, "c": 18.731}, "sites": [["Nd", "4e", 0, 0, 0.1863], ["Fe", "4c", 0, 0.5, 0], ["O", "2a", 0, 0, 0], ["O", "4d", 0, 0.5, 0.25], ["Se", "4e", 0, 0, 0.403]], "relaxed_in": "r²SCAN", "starting_structure": "a calculated one from the Materials Project"}, "values": {"has_imaginary_modes": false, "highest_frequency_cm-1": 560, "dispersion_in_the_larger_cell_cm-1": {"(ζ, 0, 0)": {"ζ = 0": [0, 0, 0, 63, 65, 69, 80, 103, 103, 107, 112, 112, 114, 115, 115, 122, 124, 124, 126, 126, 132, 135, 142, 143, 143, 156, 156, 157, 164, 167, 168, 196, 202, 203, 204, 226, 253, 315, 324, 324, 331, 332, 350, 355, 396, 417, 426, 456, 475, 487, 487, 521, 559, 560], "ζ = 1/2*": [45, 46, 86, 87, 87, 88, 94, 94, 102, 103, 103, 104, 104, 105, 112, 112, 131, 131, 134, 137, 138, 138, 145, 146, 148, 149, 150, 151, 171, 177, 192, 193, 198, 200, 225, 225, 240, 240, 369, 369, 370, 370, 413, 425, 426, 426, 426, 458, 474, 483, 493, 493, 495, 497], "ζ = 1": [37, 37, 46, 46, 59, 64, 80, 103, 103, 107, 114, 115, 115, 118, 118, 122, 122, 122, 124, 124, 133, 133, 135, 142, 143, 143, 157, 157, 157, 173, 178, 202, 202, 203, 204, 226, 275, 315, 324, 324, 331, 332, 350, 350, 355, 417, 417, 456, 456, 487, 487, 550, 559, 560]}, "(ζ, ζ, 0)": {"ζ = 0": [0, 0, 0, 63, 65, 69, 80, 103, 103, 107, 112, 112, 114, 115, 115, 122, 124, 124, 126, 126, 132, 135, 142, 143, 143, 156, 156, 157, 164, 167, 168, 196, 202, 203, 204, 226, 253, 315, 324, 324, 331, 332, 350, 355, 396, 417, 426, 456, 475, 487, 487, 521, 559, 560], "ζ = 1/4*": [46, 68, 68, 74, 79, 83, 86, 89, 91, 92, 99, 106, 107, 122, 125, 125, 128, 129, 130, 132, 134, 135, 146, 150, 155, 157, 157, 159, 167, 167, 180, 188, 189, 199, 226, 228, 235, 246, 331, 331, 351, 351, 391, 397, 417, 421, 421, 443, 447, 487, 509, 518, 531, 532], "ζ = 1/2": [37, 37, 46, 46, 59, 64, 80, 103, 103, 107, 114, 115, 115, 118, 118, 122, 122, 122, 124, 124, 133, 133, 135, 142, 143, 143, 157, 157, 157, 173, 178, 202, 202, 203, 204, 226, 275, 315, 324, 324, 331, 332, 350, 350, 355, 417, 417, 456, 456, 487, 487, 550, 559, 560]}, "(0, 0, ζ)": {"ζ = 0": [0, 0, 0, 63, 63, 80, 87, 103, 103, 107, 112, 112, 114, 115, 115, 122, 124, 124, 126, 126, 132, 132, 135, 142, 143, 143, 156, 156, 157, 164, 191, 196, 202, 203, 204, 226, 278, 315, 324, 324, 331, 332, 350, 350, 355, 417, 417, 456, 456, 487, 487, 541, 559, 560], "ζ = 1/2*": [22, 22, 33, 57, 57, 80, 80, 103, 103, 107, 114, 114, 115, 115, 117, 119, 124, 124, 124, 124, 133, 133, 136, 142, 142, 143, 156, 157, 157, 168, 185, 200, 203, 203, 204, 226, 276, 315, 324, 324, 332, 332, 350, 350, 355, 417, 417, 456, 456, 487, 487, 546, 559, 560], "ζ = 1": [37, 37, 46, 46, 59, 64, 80, 103, 103, 107, 114, 115, 115, 118, 118, 122, 122, 122, 124, 124, 133, 133, 135, 142, 143, 143, 157, 157, 157, 173, 178, 202, 202, 203, 204, 226, 275, 315, 324, 324, 331, 332, 350, 350, 355, 417, 417, 456, 456, 487, 487, 550, 559, 560]}}, "density_of_states": {"bin_width_cm-1": 40, "percent_of_modes": [1, 7, 20, 23, 11, 6, 2, 1, 7, 4, 5, 6, 5, 3]}, "mean_frequency_cm-1": 224, "mean_frequency_by_element_cm-1": {"Nd": 134, "Fe": 154, "O": 392, "Se": 131}, "debye_temperature_of_the_mean_frequency_K": 429, "widest_gap_cm-1": 9, "branch_groups": [{"branches": 38, "range_cm-1": [0, 315], "kinetic_energy_percent": {"Se": 31, "Fe": 31, "Nd": 31}}, {"branches": 16, "range_cm-1": [324, 560], "kinetic_energy_percent": {"O": 95}}], "zero_point_energy_meV_per_atom": 41.6, "vibrational_free_energy_meV_per_atom": {"50 K": 41, "100 K": 38, "200 K": 21, "298 K": -5, "600 K": -127, "1000 K": -346}, "vibrational_entropy_J_per_K_mol_atoms": {"50 K": 3.1, "100 K": 10.0, "200 K": 21.5, "298 K": 29.9, "600 K": 46.2, "1000 K": 58.6}, "isochoric_heat_capacity_J_per_K_mol_atoms": {"50 K": 6.5, "100 K": 13.4, "200 K": 19.6, "298 K": 22.1, "600 K": 24.1, "1000 K": 24.6}, "isochoric_specific_heat_at_298_K_J_per_g_K": 0.328, "mean_on_site_force_constant_N_per_m": {"Nd": 193, "Fe": 97, "O": 157, "Se": 89}, "rms_displacement_along_one_axis_at_298_K_Å": {"Nd": 0.076, "Fe": 0.102, "O": 0.095, "Se": 0.091}, "rms_displacement_along_one_axis_at_0_K_Å": {"Nd": 0.033, "Fe": 0.049, "O": 0.058, "Se": 0.043}, "rms_displacement_by_axis_at_298_K_Å": {"Nd": {"c": 0.086, "perpendicular to c": 0.071}, "Fe": {"c": 0.125, "perpendicular to c": 0.089}, "O": {"c": 0.125, "perpendicular to c": 0.075}, "Se": {"c": 0.084, "perpendicular to c": 0.093}}}, "ground_state": {"method": "r²SCAN", "program": "our DFT code", "energy_above_hull_meV_per_atom": 47, "magnetic_order_without_4f_moments": "antiferromagnetic"}, "notes_on_the_results": {"notes": ["At Γ the optical modes are at 63 (×2), 69, 80, 103, 103, 107, 112 (×2), 114, 115, 115, 122, 124, 124, 126 (×2), 132, 132, 135, 142, 143, 143, 156 (×2), 157, 164, 168, 196, 202, 203, 204, 226, 253, 315, 324, 324, 331, 332, 350 (×2), 355, 417, 417, 456 (×2), 475, 487 (×2), 559 and 560 cm⁻¹. That is without the field of a longitudinal wave, which raises no mode above the highest.", "On the zone's boundary, where a wave doubles the cell, the lowest mode at each point is 37 cm⁻¹ at q = (0, 0, 1), 46 cm⁻¹ at q = (1/2, 0, 1/2), 46 cm⁻¹ at q = (1/4, 1/4, 0), 54 cm⁻¹ at q = (1/4, 1/4, 1/2) and 65 cm⁻¹ at q = (1/4, 1/4, 1). The softest has 85% of its kinetic energy on Nd, and moves the atoms mostly perpendicular to c.", "The forces are those of its calculated antiferromagnetic order at 0 K.", "The remaining notes are on the crystal's structure and ground state.", "Without a U, the gap in r²SCAN of a compound with moments on an open d shell can be several times too narrow."]}, "run_times": {"this_property": ["Our DFT code, r²SCAN single point, 147 runs (spin-polarised): from 72 s (36 atoms, 96 k-points) to 13 min (72 atoms, 48 k-points) on 16 vCPUs, summing to 17 h.", "Our DFT code, PBEsol+U single point, 2 runs (36 atoms, 18 k-points, spin-polarised): 65 to 68 s each on 4 vCPUs (Intel Xeon).", "Our DFT code, PBEsol+U single point (36 atoms, 75 k-points, spin-polarised): 70 s on 16 vCPUs (AMD EPYC).", "Our DFT code, PBEsol+U search for the lowest filling of the orbitals (36 atoms, 9 k-points, spin-polarised, light settings): 49 s on 16 vCPUs (AMD EPYC).", "Our DFT code, PBEsol+U relaxation (36 atoms, 18 k-points, spin-polarised, 8 steps): 2.6 min on 16 vCPUs (AMD EPYC).", "Our DFT code, PBEsol+U single point with band energies, 3 runs (36 atoms, 75 k-points, spin-polarised): from 70 s (bands at 20 k-points) to 1.7 min (bands at 60 k-points) on 16 vCPUs (AMD EPYC), summing to 4.0 min.", "Our DFT code, PBEsol+U DFPT permittivity and Born charges with their ground state (36 atoms, 32 k-points, 128-point k-mesh for the field's response in a reduced basis, spin-polarised): 13 min on 32 vCPUs (AMD EPYC).", "phonopy, phonon spectrum and thermal properties from given force constants (18 atoms): 4 s on 4 vCPUs (AMD EPYC).", "phonopy, phonon density of states from given force constants (18 atoms): 2 s on 4 vCPUs (AMD EPYC).", "phonopy, phonon dispersion from given force constants (18 atoms): 1 s on 4 vCPUs (AMD EPYC).", "Together these used 275 vCPU-hours."]}}